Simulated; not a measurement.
{"formula": "Na2Cu(CO3)2", "space_group": "P2_1/c", "property": "surface energy and band edges", "of": {"face": "(1 0 2)", "termination": "NaO, with O at 0.17 Å beneath it as cut"}, "method": {"name": "r²SCAN on a slab, with HSE06 for the band edges that are marked so", "program": "dft", "known_error": "Magnets with a gap are untested, and on ten faces of other crystals ionisation energies were on average 0.8 eV too low in r²SCAN and 0.4 eV off in HSE06, and up to 1.7 and 1.1 too low."}, "notes": ["The slab was started in the crystal's magnetic order, and no other was tried at the face.", "The band edges are the crystal's own, and leave out the face's states in the gap.", "The moments are sizes, for each element's outermost atoms, however deep those lie. Each is within a sphere whose radius is about 0.4 of its atom's shortest bond, so a change in that bond at the face changes the value by that alone.", "The cut breaks 9.9 Na–O (2.33 to 2.41 Å) and 3.3 Cu–O (1.95 Å) bonds per nm², for the two new faces together.", "The slab's atoms weren't shaken in DFT, so any distortion that orders the orbitals at the face may have been missed. In our tests with a U on six faces whose ions have a choice of orbitals, shaking lowered two surface energies, by 12 and 23%.", "The slab is bare and stoichiometric. A learned potential (PET-OMat) chose its cut and starting positions, from which r²SCAN relaxed it, with its middle held. A reconstruction may have been missed.", "The remaining notes are on the crystal's structure and ground state.", "r²SCAN can choose the wrong magnetic order, or give one to a crystal that really has none."], "caution": "Some of these results are doubtful; see the notes after them.", "values": {"surface_energy_J_per_m2": 0.42, "ionisation_energy_eV": 6.02, "electron_affinity_eV": 4.5, "ionisation_energy_hse06_eV": 7.28, "electron_affinity_hse06_eV": 3.54, "gap_at_face_eV": 1.22, "filled_surface_states_above_valence_top_eV": 0.3, "tensile_surface_stress_averaged_over_directions_N_per_m": 0.1, "outer_atoms_move_out_from_slab_middle_A": {"O": -0.95, "Na": 0.11}, "moment_within_spheres_of_topmost_atoms_μB": {"Cu": 0.62}, "their_moment_within_spheres_in_the_crystal_μB": {"Cu": 0.66}}, "structure": {"cell": {"a": 5.638, "b": 8.072, "c": 6.148, "beta": 115.17}, "sites": [["Na", "4e", 0.3632, 0.0923, 0.684], ["Cu", "2a", 0, 0, 0], ["C", "4e", 0.1934, 0.7319, 0.8698], ["O", "4e", 0.0214, 0.2227, 0.1196], ["O", "4e", 0.2144, 0.5751, 0.8264], ["O", "4e", 0.3776, 0.6681, 0.4036]], "relaxed_in": "r²SCAN", "starting_structure": "a measured one from the Crystallography Open Database", "slab": {"atoms": 176, "thickness_A": 16.8, "surface_cell": {"a": 8.07, "b": 14.96, "gamma": 90.0}}}, "ground_state": {"method": "r²SCAN", "program": "dft", "energy_above_hull_meV_per_atom": 0, "magnetic_order": "ferromagnetic", "kind_of_order_is_decided_in_this_method": false}, "notes_on_the_results": {"notes": ["Relaxing moves O atoms by up to 2.4 Å, so the values are of a face that has rearranged, and may no longer end as it was cut.", "The remaining notes are on the crystal's structure and ground state.", "The magnetic order is undecided, since the lowest states are too close to rank with confidence.", "The gap depends on the order: in r²SCAN and on the same k-points, another state, with opposed spins and no net moment, has a gap that is 0.09 eV wider.", "Without a U, the gap in r²SCAN of a compound with moments on an open d shell can be several times too narrow."]}, "run_times": {"this_property": ["The learned potential PET-OMat, first guess at the structure, which DFT may not use (22 atoms): 11 s on 4 vCPUs (AMD EPYC).", "The learned potential PET-OMat, screening and relaxations of candidate slabs, 4 runs: from 2.1 min (at most 96 atoms, 1 face) to 9.7 min (at most 96 atoms, 13 faces) on 16 vCPUs, summing to 19 min.", "r²SCAN relaxation in a fixed cell, 6 runs (spin-polarised, cell with vacuum): from 74 s (88 atoms, 6 k-points, 6 steps) to 3.9 min (176 atoms, 4 k-points, 7 steps) on 16 vCPUs (Intel Xeon), summing to 14 min.", "r²SCAN single point, 12 runs (spin-polarised): from 12 s (22 atoms, 60 k-points) to 4.6 min (176 atoms, 6 k-points, cell with vacuum) on 16 vCPUs (Intel Xeon), summing to 13 min.", "r²SCAN single point with band energies, 3 runs (spin-polarised, cell with vacuum): from 3.0 min (66 atoms, 12 k-points, bands at 22 k-points) to 11 min (176 atoms, 6 k-points, bands at 14 k-points) on 16 vCPUs (Intel Xeon), summing to 18 min.", "r²SCAN single point with band energies (22 atoms, 32 k-points, bands at 1 k-point, spin-polarised): 39 s on 4 vCPUs (Intel Xeon).", "HSE06 single point with band energies (22 atoms, 32 k-points, bands at 1 k-point, spin-polarised): 57 s on 16 vCPUs (AMD EPYC).", "HSE06 single point, 3 runs (spin-polarised, cell with vacuum): from 2.7 min (66 atoms, 4 k-points) to 5.0 min (110 atoms, 2 k-points) on 16 vCPUs (Intel Xeon), summing to 11 min.", "Together these used 20 vCPU-hours.", "These runs were for 3 cuts of its faces together."]}}